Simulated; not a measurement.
{"material": "Fd-3m ZrW₂(111) on Fdd2 PdF₄(100)", "family": "metals on semiconductors and insulators", "design": {"substrate": "PdF4", "film": "ZrW2", "fit": 1}, "method": "One abrupt interface between two stoichiometric slabs in vacuum, at 0 K, with the film strained to the substrate. Indices are on the axes of each space group's standard setting. Each crystal was relaxed beforehand in r²SCAN+rVV10 in VASP. The learned potential PET-MAD ranked its faces and endings, and with D3 chose the arrangement, and but for magnetic metals and some other magnets set the film's thinning and inner displacements and each slab's far face, which DFT holds as they are. r²SCAN+rVV10 in our DFT code (PAW, 480 eV, dipole correction) relaxed up to 6 Å on each side of the interface, and the same atoms of each slab alone, for up to three pairs of endings. The values are those of the pair with the highest work of separation less the cost of its two cuts, which is the potential's less what the bare slabs gain in DFT. That pair's bare substrate is then looked up in a table, made once beforehand, of the slabs that this library's calculations relaxed for the same cut of that face. The lowest in the same cell and on the same k-mesh is taken, unless one on another mesh, or in a smaller cell that tiles this one, is clearly lower. Any with more paired anions is passed over. The table's slab is run as it stands, in this cell and on this k-mesh, and here it's 0.29 J/m² lower than the search's own. So the work of separation, the substrate's bare levels and the dipole are that slab's. The bare film is the search's own, and may not be its lowest. The field that carries the joined cell's band edges to the interface is still fitted with the search's own slab. Band edges are those of the unstrained bulk crystals in HSE06, plus any spin–orbit shift, lined up by the atoms' potentials in each slab's middle, and followed to the interface along any field there. The spin–orbit shifts of PdF₄ are from r²SCAN in VASP.", "check_against_measurements": {"summary": "The barriers were compared with published measurements on 249 pairs, whatever face was measured and with a pair's two barriers related by its measured gap, and were 0.45 eV off for electrons and 0.53 for holes (root mean square), with the largest misses on wide gaps. Their differences between two substrates under one metal beat predicting none, though for electrons only narrowly without the gaps of over 5 eV, but those between two metals on one substrate didn't: they were 0.44 eV off against 0.38, though 70% of those measured at 0.2 eV or more had the right sign. The works were compared with those of 62 pairs, mostly from liquid drops on ceramics or glass and then raised by 28% (the median by which the solid metals' calculated surface energies exceed their liquids' measured surface tensions), and were 0.76 J/m² too high on average, most of all on nitrides, SiC and diamond, and their differences were worse than predicting none (1.04 against 0.54 J/m²). The dipole is unchecked. Where two metals' barriers were calculated to differ by 0.65 eV or more, the measured difference was typically a third of that, so a ranking of metals is the calculation's, and may not hold in real contacts. The 25 electron barriers that were calculated at 0.6 eV or less, with 1.5 eV or more for holes, were 0.5 eV too low on average. About a fifth of the library was added after this comparison: most of its magnets, ordered alloys and semimetals, every crystal of over 24 atoms, and those with Pr, Nd or a noble gas. Eleven electron barriers with those metals, seven of them Cr's, were then 0.77 eV off, or 0.43 without Cr on BN, which was 2.2 eV too low. Three more were stopped unfinished.", "properties": {"electron barrier": {"bar": "missed, with an error in a change of substrate of 0.63 eV, against a bar of 0.40 and 1.31 for predicting no change", "least_change_taken_as_resolved": "0.65 eV"}, "hole barrier": {"bar": "missed, with an error in a change of substrate of 0.80 eV, against a bar of 0.40 and 1.71 for predicting no change", "least_change_taken_as_resolved": "0.8 eV"}}, "failed": {"a barrier's change between two metals on one substrate": "an error of 0.44 eV, against a bar of 0.40 and 0.38 for predicting no change", "work of separation": "an error in a change of 1.04 J/m², against a bar of 0.45 and 0.54 for predicting no change"}}, "known_limit": "Against measurements of liquid metals on crystals with a gap, this method's works of separation did worse than predicting no change. They are those of ideal, clean faces, and can be many times the measured ones, above all on diamond, SiC and nitrides.", "warnings": ["Nothing tests how far the two crystals would react in time, or whether this interface could be grown. Other faces, endings or oxygen contents can give very different values."], "caution": "Some of these results are doubtful; see the notes after them.", "substrate": {"formula": "PdF4", "space_group": "Fdd2", "lattice_lengths_A": [9.1, 9.437, 5.586], "face": "(100)", "cells_in_the_ending": 1, "outer_planes_before_relaxing": "F₂, Pd at 1.2 Å, F₄ at 2.4 Å (the cut goes through a plane of F₄, and leaves it partly filled, with F₂)", "on_the_relaxed_bare_face": "each element's outermost atom lies at a depth of 0.0 Å for F and 1.3 Å for Pd", "hse06_gap_eV": 2.95, "r2scan_rvv10_gap_without_spin_orbit_coupling_eV": 1.27, "spin_orbit_coupling_included": true, "bare_ionisation_energy_eV": 12.15, "bare_electron_affinity_eV": 9.2}, "film": {"formula": "ZrW2", "space_group": "Fd-3m", "lattice_lengths_A": [7.607, 7.607, 7.607], "face": "(111)", "cells_in_the_ending": 1, "outer_planes_before_relaxing": "Zr, W₃ at 1.6 Å", "on_the_relaxed_bare_face": "each element's outermost atom lies at a depth of 0.0 Å for Zr and 1.4 Å for W", "note": "The lattice lengths are the unstrained crystal's, and the bare levels the strained film's.", "bare_work_function_eV": 2.99}, "fit": "1 cell of ZrW₂(111) on 1 of PdF₄(100), with [1-10] along [01-1], in 26.4 Å² and 68 atoms; the film is strained by +3.9% and +1.3% in the plane and −1.7% along its normal", "values": {"electron_barrier_eV": 1.38, "hole_barrier_eV": 1.57, "work_of_separation_J_per_m2": 9.12, "shortest_distance_across_A": 1.89, "interface_dipole_eV": -7.59}, "standard_errors": {}, "definitions": {"electron_barrier_eV": "The substrate's conduction edge less the Fermi level.", "hole_barrier_eV": "The Fermi level less the substrate's valence edge.", "work_of_separation_J_per_m2": "The energy to part the interface into two relaxed slabs, with the film still strained.", "shortest_distance_across_A": "The shortest distance between an atom of the substrate and one of the film.", "interface_dipole_eV": "How far joining raises the film's levels against the substrate's, from where a common vacuum level puts them."}, "search": ["the learned potential PET-MAD, with D3's dispersion, relaxed 48 placings of 3 pairs of endings, and has a work of separation of 9.65 J/m² for this one, against its own bare slabs", "PdF₄ ends, before relaxing and in one cell of its face, in F₂, Pd at 1.2 Å, F₄ at 2.4 Å (the cut goes through a plane of F₄, and leaves it partly filled, with F₂)", "ZrW₂ ends, before relaxing and in one cell of its face, in Zr, W₃ at 1.6 Å"], "other_endings": [], "bonding": "shortest distance across 1.89 Å (Zr–F, the film's atom first); contacts within 1.17 times their covalent radii and 0.7 Å of both atoms' shortest: Zr–F 22.8 per nm² at 1.89–2.27 Å, W–F 15.2 per nm² at 2.16–2.24 Å, W–Pd 11.4 per nm² at 2.58–2.64 Å", "structure": {"cell_A": [[5.483, 0.0, 0.0], [2.638, 4.807, 0.0], [0.0, 0.0, 50.4]], "symbols": "F F Pd F F F F Pd F F F F Pd F F F F Pd F F F F Pd F F F F Pd F F F F Pd F F F F Pd F F F F Pd F F F F Pd F F W Zr W W W Zr W Zr W W W Zr W Zr W W W Zr", "substrate_atoms": 50, "positions_from_the_learned_potential_A": [[3.43, 1.44, 7.45], [4.72, 3.71, 7.8], [4.27, 2.28, 8.86], [4.05, 0.61, 9.96], [2.72, 3.0, 9.53], [1.33, 0.6, 10.12], [5.39, 3.05, 10.31], [2.7, 0.01, 11.21], [6.82, 4.04, 12.32], [2.75, 1.61, 12.14], [5.5, 1.57, 12.47], [4.07, 4.04, 12.46], [5.44, 0.07, 13.53], [2.62, 3.17, 14.59], [4.08, 0.74, 14.59], [5.4, 3.14, 14.75], [1.3, 0.77, 14.75], [6.76, 2.48, 15.81], [2.76, 1.63, 16.87], [6.83, 3.99, 16.87], [4.09, 3.99, 17.02], [5.5, 1.63, 17.02], [4.02, 2.48, 18.08], [4.04, 0.77, 19.14], [2.66, 3.14, 19.14], [1.34, 0.74, 19.3], [5.36, 3.17, 19.3], [2.7, 0.07, 20.36], [6.82, 4.03, 21.42], [2.77, 1.59, 21.42], [5.51, 1.59, 21.57], [4.08, 4.03, 21.57], [5.44, 0.07, 22.63], [2.62, 3.17, 23.69], [4.08, 0.74, 23.69], [5.4, 3.14, 23.85], [1.3, 0.77, 23.85], [6.74, 2.46, 24.91], [2.67, 1.65, 26.06], [6.72, 3.92, 26.08], [3.85, 4.08, 26.0], [5.51, 1.64, 26.12], [3.9, 2.68, 27.19], [4.33, 1.26, 28.73], [2.18, 3.17, 29.39], [1.4, 0.85, 28.52], [5.31, 3.54, 28.46], [2.98, 0.38, 30.21], [4.25, 2.73, 30.94], [0.18, 0.32, 30.93], [2.99, 0.36, 42.95], [2.96, 3.58, 42.46], [4.38, 1.17, 41.03], [5.69, 3.56, 41.02], [1.62, 1.18, 41.02], [2.95, 3.57, 39.39], [5.72, 1.97, 38.84], [3.02, 0.37, 38.32], [1.6, 2.78, 36.68], [0.28, 0.37, 36.68], [4.34, 2.78, 36.68], [3.03, 0.38, 35.06], [2.97, 3.59, 34.54], [5.76, 1.99, 34.0], [4.39, 4.43, 32.4], [2.95, 1.98, 32.45], [7.02, 4.35, 32.45], [6.06, 2.12, 29.69]], "relaxed_positions_A": [[3.43, 1.44, 7.45], [4.72, 3.71, 7.8], [4.27, 2.28, 8.86], [4.05, 0.61, 9.96], [2.72, 3.0, 9.53], [1.33, 0.6, 10.12], [5.39, 3.05, 10.31], [2.7, 0.01, 11.21], [6.82, 4.04, 12.32], [2.75, 1.61, 12.14], [5.5, 1.57, 12.47], [4.07, 4.04, 12.46], [5.44, 0.07, 13.53], [2.62, 3.17, 14.59], [4.08, 0.74, 14.59], [5.4, 3.14, 14.75], [1.3, 0.77, 14.75], [6.76, 2.48, 15.81], [2.76, 1.63, 16.87], [6.83, 3.99, 16.87], [4.09, 3.99, 17.02], [5.5, 1.63, 17.02], [4.02, 2.48, 18.08], [4.04, 0.77, 19.14], [2.66, 3.14, 19.14], [1.34, 0.74, 19.3], [5.36, 3.17, 19.3], [2.7, 0.07, 20.36], [6.82, 4.03, 21.42], [2.77, 1.59, 21.42], [5.51, 1.59, 21.57], [4.08, 4.03, 21.57], [5.44, 0.07, 22.63], [2.62, 3.17, 23.69], [4.08, 0.74, 23.69], [5.4, 3.14, 23.85], [1.3, 0.77, 23.85], [6.75, 2.45, 24.91], [2.69, 1.66, 26.05], [6.73, 3.91, 26.08], [3.84, 4.15, 26.02], [5.53, 1.64, 26.12], [3.92, 2.72, 27.16], [4.35, 1.25, 28.67], [2.19, 3.16, 29.45], [1.53, 0.8, 28.53], [5.36, 3.56, 28.48], [3.07, 0.35, 30.34], [4.36, 2.7, 30.93], [0.26, 0.33, 30.93], [3.03, 0.32, 42.96], [3.0, 3.55, 42.48], [4.42, 1.14, 41.05], [5.74, 3.53, 41.04], [1.67, 1.14, 41.04], [2.99, 3.54, 39.41], [5.77, 1.94, 38.86], [3.06, 0.34, 38.34], [1.64, 2.74, 36.7], [0.33, 0.34, 36.7], [4.39, 2.75, 36.7], [3.07, 0.34, 35.07], [3.0, 3.55, 34.57], [5.79, 1.95, 34.0], [4.39, 4.36, 32.42], [3.0, 1.94, 32.44], [7.08, 4.31, 32.44], [6.06, 2.06, 29.58]], "largest_force_eV_per_A": 0.064}, "notes_on_the_results": {"warnings": ["Alone, the slab of PdF₄ has states deep in its gap, as a face that isn't fully reconstructed does. Its bare levels, the dipole and the work may therefore be far from a real surface's, and so may the line-up where the crystals hardly bond.", "The joined cell has rearranged, moving an atom of F in PdF₄ by 2.0 Å and an atom of Zr in ZrW₂ by 1.2 Å, and another search could end elsewhere.", "The crystals have begun to react or mix, and the values include that. These atoms have lost at least half of their shortest bonds to their own crystal, and are bonded to the other: 2 F of PdF₄ (from Pd to Zr), 1 Pd of PdF₄ (from F to W) and 2 F of PdF₄ (from Pd to W).", "Alone, the slab of PdF₄ has rearranged, moving an atom of F by 2.0 Å. Its bare levels are that slab's, and the work is measured against it.", "The calculated cell of PdF₄ differs in shape from its measured one by over 5%, so the fit and the strains may not be the real crystal's.", "The method joins the film to the table's slab again only where under 0.5 J/m² of work is left, so this joined cell is the search's own, and may not be the lowest. A lower one would have a higher work, and could have another line-up and dipole.", "The comparison with measurements had each search's own bare slabs and joined cell, so it doesn't test a work that is found this way."]}, "run_times": ["structure search with the learned potential PET-MAD and D3 (68 atoms): 187 s on 16 vCPUs (Intel Xeon).", "r²SCAN+rVV10 potentials and edges of a bulk crystal in our DFT code (10 atoms): 9 s on 16 vCPUs (AMD EPYC).", "HSE06 band edges of a bulk crystal in our DFT code (10 atoms): 19 s on 16 vCPUs (Intel Xeon).", "r²SCAN+rVV10 relaxation of a slab in our DFT code, 3 runs (18 to 68 atoms): 83 to 849 s each on 16 vCPUs (Intel Xeon).", "r²SCAN+rVV10 single point of a slab in our DFT code, 3 runs (18 to 68 atoms): 24 to 496 s each on 16 vCPUs (AMD EPYC, Intel Xeon).", "r²SCAN+rVV10 single point of the table's slab in our DFT code (50 atoms): 72 s on 16 vCPUs (AMD EPYC).", "HSE06 band edges of PdF₄, at listed points and over the zone, in our DFT code (10 atoms): 19 s on 16 vCPUs (Intel Xeon)."]}